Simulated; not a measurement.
{"formula": "La2ZnIn3", "space_group": "Fmmm", "property": "optical response and colour of a metal", "method": {"name": "r²SCAN", "program": "dft", "known_error": "In our tests on 21 metals, its reflectance near 633 nm missed the measured one by 4 percentage points in the median, but by 19 to 28 in copper, TiN and AuAl₂, and in an earlier test by 38 in VN."}, "notes": ["The spectrum is that of independent particles, without local fields or spin–orbit coupling. The free electrons' damping isn't calculated, but taken as 0.1 eV. The transitions between bands are smeared by 0.1 eV, and their lifetimes, which would smooth peaks and dips, are left out.", "A reflectance is a flat surface's at normal incidence, and the colour is that of its mirror reflection in daylight. They and ε are means over polarisations. The film is free-standing and has that mean ε, and the sunlight is AM1.5G. The sphere is far smaller than the wavelength, and a value for a range is a mean over photon energy.", "r²SCAN misplaces the f levels of La, so the transitions from or to them are unreliable.", "The lowest plasmon is taken as the first energy at which ε₁ rises through zero with an ε₂ under 2, or under 5 if that zero is sharp. The strongest peak of energy loss can lie far higher. Over 8 eV ε₁ often grazes zero, so the plasmon can be many eV wide, and another zero could have counted. Its energy hasn't been tested against measurement."], "caution": "The crystal's structure or ground state is in some doubt; see the notes after the results.", "values": {"unscreened_plasma_energy_of_free_electrons_eV": 3.13, "least_unscreened_plasma_energy_over_polarisations_eV": 3.05, "polarisation_of_plasmon_and_onset": "none, as they are those of the mean ε", "lowest_plasmon_eV": 11.88, "interband_onset_eV": null, "reflectance_percent": {"450 nm": 48, "550 nm": 49, "633 nm": 56, "650 nm": 57}, "permittivity_at_633_nm": {"ε1": -3.5, "ε2": 18}, "interband_ε2": {"0.5 eV": 30, "0.75 eV": 24, "1 eV": 19, "1.25 eV": 25, "1.5 eV": 30, "2 eV": 17, "3 eV": 12, "5 eV": 8.7}, "plasmonic_quality_−ε1/ε2_at_633_nm": 0.2, "colour_CIELAB": {"L*": 76, "a*": 4, "b*": 3, "C*": 5}, "sunlight_absorbed_by_an_opaque_piece_percent": 46, "daylight_through_a_10_nm_film_percent": 30, "width_of_hyperbolic_range_eV": 0.0, "absorption_of_a_small_sphere_in_water_um2_per_um3": {"400 to 700 nm": 18, "700 to 1350 nm": 5.0}, "mean_interband_ε2_from_800_to_2500_nm": 24}, "structure": {"cell": {"a": 8.058, "b": 9.684, "c": 16.771}, "sites": [["La", "8f", 0.25, 0.25, 0.25], ["La", "8g", 0.2506, 0, 0], ["Zn", "8i", 0, 0, 0.1672], ["In", "8i", 0, 0, 0.3285], ["In", "16m", 0, 0.2431, 0.0859]], "relaxed_in": "r²SCAN", "starting_structure": "a calculated one from the Alexandria database"}, "ground_state": {"method": "r²SCAN", "program": "dft", "energy_above_hull_meV_per_atom": 26, "magnetic_order": "none"}, "notes_on_the_results": {"notes": ["The free electrons' plasma energy is 3.13 eV (3.1 along a, 3.2 along b and 3.1 along c). The mean ε₁ first rises through zero at 0.88 eV, but with an ε₂ of 22 that is too damped to count as a plasmon. The lowest zero that is sharp, or has little loss, is the plasmon at 11.88 eV.", "Up to 8 eV, the mean ε₂ of the transitions between bands has a local peak of 30 at 1.5 eV. It is already over 1 at 0.3 eV, the lowest energy that is looked at, so no onset is given. A clear window, in which it stays under 1 just above the plasmon, is looked for only where the plasmon lies under 5 eV.", "At 633 nm, depending on the polarisation, it reflects 60% along a, 54% along b and 55% along c, a contrast of 6 points.", "The absorption of a small sphere of it in water has no strong, clear peak between 0.5 and 5 eV, but rises to 56 μm² per μm³ by 5 eV. The sphere's plasmon needs ε₁ near −3.5 and a small ε₂.", "From 2.12 eV to 2.89 eV, ε₁ is negative for one polarisation and positive for another, and that is the widest of several such stretches. But to count as hyperbolic it has to be larger in size than ε₂ in both, and no such range is 0.05 eV wide. Within that stretch it comes nearest at 2.52 eV, where ε is −3.0 + 9.4i along a, 4.0 + 15i along b and 4.3 + 15i along c.", "The remaining notes are on the crystal's structure and ground state.", "Another structure of this formula, one built by analogy with a form of Sr₂ZnIn₃, in space group Cm, lies 13 meV per atom below the crystal."]}, "run_times": {"this_property": ["r²SCAN single point with independent-particle optics (12 atoms, 189 k-points, 213 bands, k·p interpolation between the k-points): 5.2 min on 4 vCPUs (Intel Xeon)."]}}